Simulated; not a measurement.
{"formula": "Al2SbP", "space_group": "I-42d", "property": "lattice thermal conductivity", "of": {"temperature_K": 600}, "method": {"name": "the phonons' Boltzmann equation with three-phonon, four-phonon and isotope scattering, and wave-like tunnelling between branches, on forces from r²SCAN+rVV10", "program": "The DFT code, phono3py 4.13 and FourPhonon 1.3, with our own scripts for the force constants", "known_error": "In our test of r²SCAN near 300 K on 44 crystals that are bonded in three dimensions, it lay typically 13% above single crystals' measured values and 50% above polycrystals', and one in ten was off by a factor of 2."}, "notes": ["Sb and P are ordered here on sites with like surroundings, over which a real sample may mix them at random. The conductivity is the ordered model's. Scattering by disorder is left out, so the disordered alloy's may be several times lower, above all where it mixes unlike masses.", "The conductivity is a mean over directions, for the perfect lattice as it is at 0 K, whether or not that survives to this temperature.", "The force constants were fitted to the forces in 140 randomly displaced supercells, with Born charges found by perturbation theory with r²SCAN.", "The strongest bonds set the cubic forces' share, which says little of a loosely held atom.", "The carriers' medians are weighted by the heat that each mode carries, and that of the free path needn't be the product of the other two. These medians follow whichever modes still carry the heat, so more scattering can raise them.", "Branches are counted from the lowest at each wavevector.", "The phonons' mesh has 1,210 wavevectors, and a listed mode's share of the heat is that of all its equivalent wavevectors together. The modes nearest Γ also stand for the longer waves that the mesh misses, so their shares, and those of the lowest frequencies, depend on the mesh.", "Tunnelling between branches is in the conductivity, and is left out of the shares of the heat and of the medians.", "The grains' walls are taken to scatter every phonon. The values by axis within one grain have the bulk crystal's tunnelling.", "Wavevectors q are in the reciprocal axes of the conventional cell.", "The values leave out spin–orbit coupling.", "The remaining notes are on the crystal's structure and ground state.", "The gap in r²SCAN+rVV10 is typically 20 to 30% too narrow, by our tests."], "values": {"conductivity_W_per_m_K": 14, "conductivity_by_axis_W_per_m_K": {"a": 14, "b": 14, "c": 13}, "isotopically_pure_conductivity_W_per_m_K": 14, "conductivity_in_100_nm_grains_W_per_m_K": 5.1, "conductivity_by_axis_within_one_100_nm_grain_W_per_m_K": {"a": 5.3, "b": 5.3, "c": 4.9}, "frequency_below_which_heat_is_carried_in_100_nm_grains_cm-1": {"50%": 67, "90%": 174}, "percent_of_heat_by_the_lowest_three_branches_in_100_nm_grains": 64, "lattice_thermal_diffusivity_mm2_per_s": 8.3, "isochoric_heat_capacity_MJ_per_m3_K": 1.64, "heat_carriers": {"median_free_path_nm": 230, "median_speed_km_per_s": 3.0, "median_lifetime_ps": 74, "percent_of_heat_capacity_that_carries_half_the_heat": 0.55}, "frequency_below_which_heat_is_carried_cm-1": {"50%": 44, "90%": 100}, "percent_of_heat_by_frequency_cm-1": {"0 to 20": 10, "20 to 40": 29, "40 to 60": 33, "60 to 80": 12, "80 to 100": 6, "100 to 120": 2, "120 to 140": 1, "140 to 160": 2, "over 160": 5}, "percent_of_heat_by_branch": {"1": 36, "2": 27, "3": 23, "4": 2, "5": 2, "6": 2, "7 to 24": 8}, "modes_that_carry_the_most_heat": [{"branch": 3, "at": "q = (1/11, 0, 0)", "equivalent_wavevectors": 4, "frequency_cm-1": 29, "speed_km_per_s": 5.5, "lifetime_ps": 250, "percent_of_heat": 6.8}, {"branch": 1, "at": "q = (1/11, 0, 0)", "equivalent_wavevectors": 4, "frequency_cm-1": 19, "speed_km_per_s": 3.6, "lifetime_ps": 460, "percent_of_heat": 5.4}, {"branch": 3, "at": "q = (1/11, 0, 1/5)", "equivalent_wavevectors": 8, "frequency_cm-1": 46, "speed_km_per_s": 5.5, "lifetime_ps": 85, "percent_of_heat": 4.3}, {"branch": 1, "at": "q = (1/11, 0, 1/5)", "equivalent_wavevectors": 8, "frequency_cm-1": 21, "speed_km_per_s": 2.7, "lifetime_ps": 280, "percent_of_heat": 3.5}, {"branch": 2, "at": "q = (1/11, 0, 0)", "equivalent_wavevectors": 4, "frequency_cm-1": 20, "speed_km_per_s": 3.7, "lifetime_ps": 260, "percent_of_heat": 3.3}, {"branch": 3, "at": "q = (1/11, 1/11, 0)", "equivalent_wavevectors": 4, "frequency_cm-1": 44, "speed_km_per_s": 5.6, "lifetime_ps": 110, "percent_of_heat": 2.8}, {"branch": 3, "at": "q = (0, 0, 1/5)", "equivalent_wavevectors": 2, "frequency_cm-1": 32, "speed_km_per_s": 5.3, "lifetime_ps": 160, "percent_of_heat": 2.4}, {"branch": 1, "at": "q = (1/11, 1/11, 1/5)", "equivalent_wavevectors": 8, "frequency_cm-1": 28, "speed_km_per_s": 2.8, "lifetime_ps": 180, "percent_of_heat": 2.0}], "heat_capacity_weighted_anharmonic_linewidth_percent_of_frequency": 1.0, "cubic_forces_at_classical_thermal_displacements_percent_of_harmonic": 23, "four_phonon_percent_of_heat_carrying_phonons_scattering": 14, "tunnelling_percent_of_conductivity": 1}, "structure": {"cell": {"a": 5.814, "c": 11.541}, "sites": [["Al", "8d", 0.2879, 0.25, 0.125], ["Sb", "4a", 0, 0, 0], ["P", "4b", 0, 0, 0.5]], "relaxed_in": "r²SCAN+rVV10", "starting_structure": "a calculated one from the Alexandria database"}, "ground_state": {"method": "r²SCAN+rVV10", "program": "dft", "energy_above_hull_meV_per_atom": 36, "magnetic_order": "none"}, "notes_on_the_results": {"notes": ["The conductivity would be 17% higher without four-phonon scattering, and unchanged in the relaxation-time approximation.", "Our own correction for the longest sound waves, which phono3py's mesh samples poorly, gives 15% of the conductivity.", "Tunnelling isn't calculated again for the mean values without four-phonon scattering, with one isotope of each element and in grains, but is held at 0.16 W/(m K).", "By the fitted force constants, the lowest optical mode at Γ is 89 cm⁻¹, moving the atoms mostly perpendicular to c, with 76% of its kinetic energy on Sb and 20% on Al; and the lowest mode of the waves that double the cell, at q = (1/2, 1/2, 0), is 67 cm⁻¹, with 77% of its kinetic energy on Sb and 19% on Al.", "A separate calculation of its harmonic spectrum, by frozen waves, found no imaginary mode at its own wavevectors."]}, "run_times": {"this_property": ["Drawing of randomly displaced supercells: 1 s on 4 vCPUs (AMD EPYC).", "r²SCAN+rVV10 single point, 116 runs: from 6 s (24 atoms, 18 k-points) to 18 s (40 atoms, 12 k-points) on 16 vCPUs (AMD EPYC), summing to 18 min.", "r²SCAN+rVV10 single point, 28 runs (24 atoms): from 11 s (9 k-points) to 17 s (12 k-points) on 4 vCPUs (AMD EPYC), summing to 6.1 min.", "r²SCAN DFPT permittivity and Born charges with their ground state (8 atoms, 147 k-points, further k-points of its own for the field's response): 18 s on 16 vCPUs (AMD EPYC).", "phono3py and FourPhonon, phonon Boltzmann transport with three-phonon scattering and randomly sampled four-phonon processes, after a fit of force constants to given forces (8 atoms, 1,210 three-phonon q-points): 3.9 min on 16 vCPUs (Intel Xeon).", "Together these used 6.4 vCPU-hours."]}}